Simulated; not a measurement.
{"formula": "NiPt3", "space_group": "P4/mmm", "property": "surface energy and work function", "of": {"face": "(0 0 1)", "terminations": ["Pt, with Ni at 1.73 Å beneath it as cut", "Pt, with Pt at 2.05 Å and Ni at 3.78 Å beneath it as cut"]}, "method": {"name": "r²SCAN on a slab", "program": "dft", "known_error": "In our r²SCAN tests on four faces of Fe and Ni, work functions were 0.25 to 1.0 eV too low, and Fe's mean surface energy matched measurement; other magnets' are untested."}, "notes": ["The slab was started in the crystal's magnetic order, and no other was tried at the face.", "The surface stress is rough: in our test on one face of a metal, it went from 0.8 to 1.9 N/m with the mesh and the thickness.", "The moments are sizes, for each element's outermost atoms, however deep those lie. Each is within a sphere whose radius is about 0.4 of its atom's shortest bond, so a change in that bond at the face changes the value by that alone.", "The cut breaks 53.1 Pt–Pt (2.83 Å) bonds per nm², for the two new faces together.", "The slab's two sides differ, so its energy and stress are their means, and any pair of numbers is in the order of the terminations.", "The slab is bare and stoichiometric. A learned potential (PET-OMat) chose its cut and starting positions, from which r²SCAN relaxed it, with its middle held. A reconstruction may have been missed, and no other thickness was tried.", "The values leave out spin–orbit coupling.", "The remaining notes are on the crystal's structure and ground state.", "r²SCAN can give a metal moments that are too large, or that the real one lacks, and can choose the wrong order."], "values": {"mean_surface_energy_J_per_m2": 1.93, "work_function_eV": [5.49, 5.78], "mean_tensile_surface_stress_averaged_over_directions_N_per_m": 3.3, "outer_atoms_move_out_from_slab_middle_A": [{"Pt": -0.02}, {"Pt": -0.06}], "moment_within_spheres_of_topmost_atoms_μB": [{"Pt": 0.36, "Ni": 1.14}, {"Pt": 0.17, "Ni": 1.08}], "their_moment_within_spheres_in_the_crystal_μB": [{"Pt": 0.39, "Ni": 1.1}, {"Pt": 0.24, "Ni": 1.1}]}, "structure": {"cell": {"a": 2.744, "c": 7.564}, "sites": [["Ni", "1a", 0, 0, 0], ["Pt", "1b", 0, 0, 0.5], ["Pt", "2h", 0.5, 0.5, 0.2284]], "relaxed_in": "r²SCAN", "starting_structure": "a calculated one from the Alexandria database", "slab": {"atoms": 8, "thickness_A": 15.1, "surface_cell": {"a": 2.74, "b": 2.74, "gamma": 90.0}}}, "ground_state": {"method": "r²SCAN", "program": "dft", "energy_above_hull_meV_per_atom": 3, "magnetic_order": "ferromagnetic"}, "run_times": {"this_property": ["The learned potential PET-OMat, first guess at the structure, which DFT may not use (4 atoms): 9 s on 4 vCPUs (Intel Xeon).", "The learned potential PET-OMat, screening and relaxations of candidate slabs, 3 runs (at most 96 atoms): from 26 s (1 face) to 1.8 min (14 faces) on 16 vCPUs, summing to 2.8 min.", "r²SCAN relaxation in a fixed cell, 5 runs (spin-polarised, cell with vacuum): from 13 s (8 atoms, 196 k-points, 4 steps) to 3.9 min (32 atoms, 42 k-points, 5 steps) on 16 vCPUs (AMD EPYC), summing to 7.7 min.", "r²SCAN single point, 5 runs (spin-polarised): from 40 s (8 atoms, 1,920 k-points) to 4.1 min (32 atoms, 80 k-points, cell with vacuum) on 16 vCPUs (AMD EPYC), summing to 8.7 min.", "r²SCAN single point, 4 runs (spin-polarised): from 24 s to 71 s (both of those: 4 atoms, 3,600 k-points) on 4 vCPUs (AMD EPYC), summing to 3.0 min.", "Together these used 5.3 vCPU-hours.", "These runs were for 5 cuts of its faces together."]}}